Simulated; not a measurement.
{"material": "amorphous SiO₂/largely crystalline HfO₂ with an oxide layer of 75% Zr and 25% Sn", "family": "dipole layers between amorphous silica and largely crystalline hafnia", "design": {"dopant": "Zr", "codopant": "Sn", "share": 25}, "added_cations_1e14_per_cm2": {"Sn": 1.81, "Zr": 5.44}, "method": "Learned potentials made this structure. NEP89 quenched the two films, and PET-MAD relaxed them, and then, with every mass set to 25 u, melted the middle of the stack at 5000 K, held it at 3200 K for 4.5 ps, cooled it to 1400 K in 9 ps and then to 100 K, and relaxed it. r²SCAN at 500 eV (PAW, Γ point, dipole correction) then relaxed it for up to 12 steps, towards 0.12 eV/Å. Atoms tagged 0 stayed where the potentials put them, and those tagged 2 moved as one body. The undoped stacks' and crystalline oxides' values were calculated beforehand in the DFT code, with the same PAW files. A threshold shift is the vacuum step of a blank, which is the same stack with a layer of HfO₂, less this stack's.", "check_against_measurements": "This method missed its check: for six elements, differences between mean shifts were 0.32 V off, where 0.25 was allowed and predicting no change gives 0.44. That supports a large change's direction, and not its size. The other quantities are unchecked. No measured shift was compared for Sn. No measured shift was compared for Zr.", "limits": "There is no silicon channel, gate metal or fixed charge, and the layer was put at the interface by hand. The potentials have no explicit long-range electrostatics. PET-MAD's energies favour large dipoles more than r²SCAN's do, so it probably exaggerates differences between layers. The slab's free faces can set its gap. The melt's height is fixed by an assumed volume for each oxide, which the added thickness mostly repeats.", "note": "This is one small glass. Its step scatters from glass to glass by 0.6 to 1.2 V, depending on the layer, so only the mean of many is a prediction. A state's shares are as the DFT code divides it among the atoms, and another division would give other shares.", "zero_of_the_shifts": "The blank only adds HfO₂ to HfO₂, which should shift nothing, yet its vacuum step lies 0.26 ± 0.05 V from that of the stack with no layer, for an unknown cause. So the zero of these shifts is unsure by about that much, and those from the blank were mostly more negative than the measured ones. This layer's mean shift is negative from the blank and positive from the stack with no layer, so the calculation doesn't show which way it moves a threshold.", "threshold_shift_of_all_cells_V": {"mean": -0.15, "standard_error": 0.069, "cells": 124, "mean_from_the_stack_with_no_layer": 0.107}, "r2SCAN": {"vacuum_step_hafnia_less_silica_eV": -1.081, "slab_gap_eV": 2.788, "highest_filled_state_shares": {"O": 0.95, "Si": 0.0, "Hf": 0.05, "Sn": 0.0, "Zr": 0.0}, "lowest_empty_state_shares": {"O": 0.52, "Si": 0.04, "Hf": 0.01, "Sn": 0.39, "Zr": 0.04}, "threshold_shift_V": -0.209, "largest_force_left_eV_per_angstrom": 0.116, "dopants": {"Sn": {"effective_coordination_number": 5.17, "oxygen_bond_angstrom": 2.039, "share_of_its_oxygens_on_Si": 0.64, "share_of_its_oxygens_on_Hf": 0.55}, "Zr": {"effective_coordination_number": 4.32, "oxygen_bond_angstrom": 2.024, "share_of_its_oxygens_on_Si": 0.35, "share_of_its_oxygens_on_Hf": 0.62}}, "Si_O_Si_bridges": 41, "oxygens_on_one_Si": 14, "O_O_bonds": 0}, "structure_from_the_learned_potentials": {"cell_angstrom": [10.5, 10.5, 29.0], "elements": "O Si O Si O O O Si Si Si Si O O O O O O O Si O O O O O O O O Si Si O O O Si Si Si Si O O O O O Si O Si Si O O Si O O O Si Si Si O O Si O O O O O O O O O O Si Si O O Si O O O Hf Hf O O O O Hf Hf O O Hf O O O Hf Hf O Hf O O O O O O Hf Hf Hf O Hf Hf O O O O O O O O O Hf Hf Hf O O O O Hf Hf O O O Hf O O Hf O Hf Hf O Hf O O O O Hf O O O O O Sn Zr O O Zr O O O O O O Zr O O Zr Sn Zr O O Zr O O O", "tags": "000111001000100001110011001000101100001100001110000111111100111110111110122111221122221221111121112222111211111111122221222222111121212122122222111111111111111111111111", "positions_angstrom": [[5.39, 8.342, 5.67], [2.246, 3.444, 5.754], [2.34, 6.485, 7.738], [3.656, 8.827, 10.706], [9.139, 5.337, 10.365], [9.445, 9.507, 13.088], [1.194, 2.421, 5.036], [0.856, 8.887, 6.252], [7.828, 4.559, 9.897], [4.861, 2.137, 6.368], [2.404, 6.354, 6.109], [0.125, 1.775, 7.361], [9.346, 9.254, 10.368], [1.341, 10.381, 5.815], [5.27, 7.155, 7.986], [6.27, 3.005, 6.38], [5.158, 4.375, 8.229], [3.089, 3.732, 9.908], [1.925, 0.697, 10.721], [6.593, 6.593, 13.456], [3.773, 2.955, 5.461], [7.704, 4.504, 8.264], [9.273, 1.099, 11.564], [4.294, 2.814, 12.914], [3.962, 6.274, 5.74], [1.108, 8.76, 7.85], [2.617, 7.974, 9.83], [6.443, 4.4, 7.233], [5.823, 9.786, 6.284], [7.312, 9.922, 5.695], [7.371, 0.374, 9.91], [1.628, 7.661, 5.514], [7.187, 5.42, 12.505], [7.83, 1.514, 10.952], [0.986, 2.712, 8.341], [5.941, 8.342, 8.841], [6.418, 5.698, 6.241], [5.719, 9.681, 7.912], [3.332, 10.417, 10.476], [3.668, 9.652, 14.622], [4.353, 1.982, 7.92], [0.433, 1.247, 5.858], [5.031, 0.62, 5.81], [8.786, 10.09, 6.248], [2.404, 0.086, 15.151], [5.174, 8.533, 10.236], [5.358, 7.509, 15.647], [1.553, 7.498, 8.752], [9.752, 8.802, 5.984], [9.444, 0.815, 5.396], [1.853, 4.984, 5.419], [5.684, 2.82, 12.046], [0.159, 5.151, 9.996], [6.814, 7.213, 14.972], [7.574, 8.629, 14.905], [1.94, 1.695, 11.97], [9.878, 10.075, 11.66], [5.33, 2.878, 10.441], [0.121, 3.906, 8.989], [8.699, 10.322, 7.863], [7.522, 8.243, 9.041], [6.841, 5.465, 10.872], [2.691, 1.668, 14.862], [0.443, 6.62, 9.444], [1.485, 1.584, 9.43], [2.088, 3.343, 7.353], [0.995, 4.797, 11.362], [8.266, 9.676, 9.265], [4.431, 3.198, 9.099], [7.985, 3.009, 10.359], [6.679, 1.544, 12.099], [5.295, 6.881, 6.384], [10.228, 1.984, 14.77], [7.774, 0.611, 23.96], [7.446, 9.361, 22.146], [4.661, 5.903, 19.862], [6.965, 0.49, 18.027], [0.858, 7.607, 20.337], [10.214, 0.616, 23.909], [4.917, 9.367, 21.95], [0.777, 7.17, 13.136], [3.97, 5.847, 16.468], [1.083, 4.111, 22.435], [2.523, 4.11, 23.962], [4.964, 7.615, 23.908], [8.919, 5.861, 23.535], [0.807, 4.375, 20.092], [7.774, 4.111, 23.964], [2.196, 2.361, 22.147], [9.858, 9.416, 19.873], [9.482, 5.896, 16.654], [5.39, 4.152, 16.184], [1.282, 3.089, 15.508], [8.846, 7.732, 19.858], [2.524, 0.61, 23.961], [6.367, 2.446, 18.247], [1.048, 2.399, 17.502], [0.832, 0.496, 20.283], [7.446, 2.362, 22.148], [3.668, 5.86, 23.536], [3.669, 9.359, 23.535], [6.333, 4.112, 22.436], [8.309, 0.421, 16.374], [9.919, 6.088, 19.854], [6.861, 4.428, 17.821], [2.196, 9.361, 22.147], [6.007, 7.525, 20.353], [5.831, 9.286, 18.052], [3.088, 6.364, 14.718], [3.653, 4.111, 20.104], [2.958, 5.782, 18.341], [6.182, 4.226, 20.079], [1.156, 9.709, 14.632], [3.261, 2.028, 18.89], [4.973, 2.516, 19.863], [1.082, 0.611, 22.436], [8.92, 2.361, 23.537], [10.214, 4.116, 23.905], [10.168, 2.368, 21.951], [8.435, 0.101, 19.194], [7.774, 7.611, 23.961], [1.084, 7.611, 22.433], [8.919, 9.361, 23.536], [2.523, 7.609, 23.959], [10.168, 9.37, 21.949], [10.167, 5.87, 21.95], [4.866, 9.124, 19.908], [0.419, 6.368, 18.06], [8.365, 3.701, 16.576], [2.034, 7.791, 18.642], [2.196, 5.86, 22.147], [1.77, 0.619, 18.525], [6.333, 7.611, 22.435], [0.098, 4.83, 15.357], [6.333, 0.61, 22.435], [5.503, 5.901, 18.016], [7.446, 5.86, 22.149], [10.215, 7.616, 23.906], [3.127, 9.703, 19.071], [3.669, 2.36, 23.537], [4.918, 2.367, 21.953], [4.964, 4.115, 23.908], [4.964, 0.612, 23.907], [4.917, 5.87, 21.951], [5.769, 0.582, 20.106], [4.553, 9.293, 16.462], [2.14, 3.894, 18.708], [2.607, 10.468, 16.738], [8.556, 5.324, 18.503], [2.472, 7.963, 13.826], [6.564, 2.127, 14.612], [3.491, 8.305, 12.213], [0.603, 9.33, 18.247], [8.742, 5.234, 12.969], [9.933, 7.64, 15.794], [0.956, 10.042, 11.318], [8.386, 2.185, 15.383], [7.582, 6.166, 15.97], [2.816, 4.065, 16.472], [0.189, 5.376, 13.324], [2.589, 3.485, 11.876], [9.418, 9.346, 15.055], [5.228, 0.746, 16.436], [6.425, 4.035, 12.808], [4.819, 2.431, 15.318], [1.758, 4.004, 13.622], [3.264, 7.839, 16.985], [3.513, 7.541, 20.049]]}, "structure_after_r2SCAN": {"cell_angstrom": [10.5, 10.5, 29.0], "elements": "O Si O Si O O O Si Si Si Si O O O O O O O Si O O O O O O O O Si Si O O O Si Si Si Si O O O O O Si O Si Si O O Si O O O Si Si Si O O Si O O O O O O O O O O Si Si O O Si O O O Hf Hf O O O O Hf Hf O O Hf O O O Hf Hf O Hf O O O O O O Hf Hf Hf O Hf Hf O O O O O O O O O Hf Hf Hf O O O O Hf Hf O O O Hf O O Hf O Hf Hf O Hf O O O O Hf O O O O O Sn Zr O O Zr O O O O O O Zr O O Zr Sn Zr O O Zr O O O", "tags": "000111001000100001110011001000101100001100001110000111111100111110111110122111221122221221111121112222111211111111122221222222111121212122122222111111111111111111111111", "positions_angstrom": [[5.39, 8.342, 5.67], [2.246, 3.444, 5.754], [2.34, 6.485, 7.738], [3.636, 8.83, 10.71], [9.147, 5.338, 10.389], [9.251, 9.606, 13.031], [1.194, 2.421, 5.036], [0.856, 8.887, 6.252], [7.818, 4.607, 9.889], [4.861, 2.137, 6.368], [2.404, 6.354, 6.109], [0.125, 1.775, 7.361], [9.389, 9.318, 10.334], [1.341, 10.381, 5.815], [5.27, 7.155, 7.986], [6.27, 3.005, 6.38], [5.158, 4.375, 8.229], [3.073, 3.735, 9.881], [1.904, 0.714, 10.738], [6.483, 6.759, 13.328], [3.773, 2.955, 5.461], [7.704, 4.504, 8.264], [9.3, 1.179, 11.494], [4.226, 2.839, 12.88], [3.962, 6.274, 5.74], [1.108, 8.76, 7.85], [2.585, 7.96, 9.854], [6.443, 4.4, 7.233], [5.823, 9.786, 6.284], [7.312, 9.922, 5.695], [7.361, 0.404, 9.932], [1.628, 7.661, 5.514], [7.078, 5.545, 12.436], [7.827, 1.572, 10.948], [0.986, 2.712, 8.341], [5.941, 8.342, 8.841], [6.418, 5.698, 6.241], [5.719, 9.681, 7.912], [3.297, 10.417, 10.478], [3.42, 9.86, 14.457], [4.353, 1.982, 7.92], [0.433, 1.247, 5.858], [5.031, 0.62, 5.81], [8.786, 10.09, 6.248], [2.17, 0.284, 15.027], [5.148, 8.532, 10.225], [5.087, 7.68, 15.428], [1.553, 7.498, 8.752], [9.752, 8.802, 5.984], [9.444, 0.815, 5.396], [1.853, 4.984, 5.419], [5.642, 2.865, 12.038], [0.148, 5.188, 9.938], [6.591, 7.399, 14.849], [7.323, 8.833, 14.84], [1.916, 1.758, 11.945], [9.848, 10.138, 11.654], [5.304, 2.841, 10.43], [0.121, 3.906, 8.989], [8.699, 10.322, 7.863], [7.517, 8.271, 9.073], [6.823, 5.569, 10.784], [2.485, 1.861, 14.755], [0.37, 6.645, 9.344], [1.463, 1.569, 9.425], [2.088, 3.343, 7.353], [1.024, 4.911, 11.286], [8.258, 9.71, 9.274], [4.42, 3.196, 9.092], [7.945, 3.063, 10.354], [6.714, 1.647, 12.133], [5.295, 6.881, 6.384], [10.041, 2.147, 14.654], [7.474, 0.86, 23.784], [7.146, 9.61, 21.97], [4.378, 6.145, 19.695], [6.673, 0.717, 17.882], [0.571, 7.857, 20.151], [9.915, 0.865, 23.733], [4.617, 9.617, 21.774], [0.577, 7.335, 12.909], [3.691, 6.031, 16.335], [0.784, 4.36, 22.259], [2.223, 4.359, 23.786], [4.664, 7.865, 23.732], [8.62, 6.11, 23.359], [0.525, 4.616, 19.947], [7.474, 4.36, 23.788], [1.897, 2.61, 21.972], [9.569, 9.651, 19.696], [9.247, 6.035, 16.497], [5.125, 4.409, 15.982], [1.074, 3.266, 15.402], [8.556, 7.967, 19.677], [2.224, 0.859, 23.785], [6.066, 2.682, 18.028], [0.767, 2.615, 17.37], [0.538, 0.728, 20.106], [7.146, 2.612, 21.972], [3.368, 6.11, 23.36], [3.369, 9.609, 23.359], [6.034, 4.362, 22.261], [8.069, 0.64, 16.266], [9.63, 6.332, 19.687], [6.593, 4.682, 17.65], [1.896, 9.61, 21.971], [5.709, 7.769, 20.179], [5.554, 9.495, 17.89], [2.699, 6.538, 14.638], [3.376, 4.346, 19.946], [2.676, 6.014, 18.192], [5.905, 4.465, 19.888], [0.915, 9.887, 14.551], [2.972, 2.244, 18.76], [4.691, 2.757, 19.686], [0.783, 0.86, 22.26], [8.62, 2.611, 23.361], [9.915, 4.366, 23.73], [9.869, 2.617, 21.775], [8.139, 0.34, 19.058], [7.475, 7.86, 23.785], [0.784, 7.86, 22.257], [8.619, 9.61, 23.36], [2.224, 7.859, 23.784], [9.868, 9.62, 21.774], [9.867, 6.119, 21.774], [4.567, 9.362, 19.743], [0.153, 6.565, 17.893], [8.158, 3.95, 16.42], [1.754, 8.02, 18.472], [1.896, 6.109, 21.971], [1.488, 0.836, 18.365], [6.033, 7.86, 22.26], [-0.075, 5.002, 15.208], [6.033, 0.86, 22.259], [5.228, 6.136, 17.847], [7.146, 6.11, 21.973], [9.915, 7.865, 23.73], [2.809, 9.924, 18.95], [3.369, 2.609, 23.361], [4.619, 2.616, 21.777], [4.664, 4.364, 23.732], [4.665, 0.862, 23.732], [4.617, 6.119, 21.776], [5.479, 0.824, 19.912], [4.34, 9.466, 16.262], [1.857, 4.117, 18.578], [2.392, 10.668, 16.609], [8.288, 5.536, 18.354], [2.212, 8.154, 13.71], [6.375, 2.357, 14.541], [3.447, 8.319, 12.212], [0.294, 9.566, 18.039], [8.602, 5.294, 12.953], [9.695, 7.767, 15.61], [0.95, 10.079, 11.424], [8.207, 2.395, 15.277], [7.317, 6.365, 15.886], [2.583, 4.241, 16.394], [0.077, 5.522, 13.187], [2.539, 3.557, 11.843], [9.185, 9.518, 15.006], [5.012, 0.904, 16.248], [6.241, 4.198, 12.705], [4.608, 2.63, 15.189], [1.656, 4.134, 13.538], [3.038, 8.065, 16.838], [3.223, 7.772, 19.879]]}, "run_times": ["melt and quench of 2 cells with the learned potential PET-MAD, 64 runs (168 atoms): 4,384 to 7,392 s each on 4 vCPUs (AMD EPYC).", "r²SCAN relaxation, 128 runs (168 atoms): 112 to 1,447 s each on 16 vCPUs (AMD EPYC, Intel Xeon).", "HSE06 single point, 4 runs (168 atoms): 461 to 690 s each on 16 vCPUs (AMD EPYC, Intel Xeon)."]}